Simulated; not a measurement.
{"formula": "Cs3Cu2Cl5", "space_group": "Pnma", "property": "electric field gradients and quadrupole couplings", "method": {"name": "r²SCAN+rVV10", "program": "dft", "known_error": "In our tests on 74 crystals, 83 quadrupole couplings of various elements lay typically 10% from the measured ones, and within 25% four times in five, though small ones can be far off."}, "notes": ["The gradients are for atoms at rest. Vzz is the tensor's principal value of largest size. A coupling is the size of eQVzz/h, for the isotope's tabulated quadrupole moment Q (Stone, IAEA, INDC(NDS)-0833, 2021). A site's number counts its element's sites in the structure's order.", "The remaining notes are on the crystal's structure and ground state.", "r²SCAN binds monovalent Cu in halides too weakly against divalent Cu and the metal, by 0.3 to 0.5 eV for each Cu atom in our tests against measurement. So it makes the real CuCl, CuBr and CuI unstable, and halides with less Cu too stable.", "r²SCAN+rVV10 puts Cu's and Ag's filled d levels too high, so such a compound's gap is typically 1 to 2 eV too narrow, and can close."], "caution": "The crystal's structure or ground state is in some doubt; see the notes after the results.", "values": {"sites": {"Cs1": {"Vzz_1e21_V_per_m2": -3.33, "asymmetry": 0.49, "isotope": "133Cs", "quadrupole_coupling_size_MHz": 0.276, "highest_NQR_line_MHz": 0.058}, "Cs2": {"Vzz_1e21_V_per_m2": -3.8, "asymmetry": 0.65, "isotope": "133Cs", "quadrupole_coupling_size_MHz": 0.315, "highest_NQR_line_MHz": 0.065}, "Cu1": {"Vzz_1e21_V_per_m2": -6.02, "asymmetry": 0.61, "Vzz_axis": "at 24° to its shortest bond (to Cl)", "isotope": "63Cu", "quadrupole_coupling_size_MHz": 32.0, "highest_NQR_line_MHz": 17.0}, "Cu2": {"Vzz_1e21_V_per_m2": 10.9, "asymmetry": 0.16, "Vzz_axis": "at 89° to its shortest bond (to Cl)", "isotope": "63Cu", "quadrupole_coupling_size_MHz": 57.9, "highest_NQR_line_MHz": 29.1}, "Cl1": {"Vzz_1e21_V_per_m2": 7.75, "asymmetry": 0.07, "isotope": "35Cl", "quadrupole_coupling_size_MHz": 15.3, "highest_NQR_line_MHz": 7.66}, "Cl2": {"Vzz_1e21_V_per_m2": 7.69, "asymmetry": 0.07, "isotope": "35Cl", "quadrupole_coupling_size_MHz": 15.2, "highest_NQR_line_MHz": 7.6}, "Cl3": {"Vzz_1e21_V_per_m2": 7.88, "asymmetry": 0.08, "isotope": "35Cl", "quadrupole_coupling_size_MHz": 15.6, "highest_NQR_line_MHz": 7.79}, "Cl4": {"Vzz_1e21_V_per_m2": 7.85, "asymmetry": 0.67, "isotope": "35Cl", "quadrupole_coupling_size_MHz": 15.5, "highest_NQR_line_MHz": 8.32}}}, "structure": {"cell": {"a": 9.154, "b": 10.459, "c": 12.788}, "sites": [["Cs", "4c", 0.1011, 0.25, 0.0486], ["Cs", "8d", 0.0402, 0.5116, 0.3182], ["Cu", "4c", 0.202, 0.25, 0.4435], ["Cu", "4c", 0.2627, 0.25, 0.6315], ["Cl", "4c", 0.1773, 0.25, 0.7928], ["Cl", "4c", 0.3018, 0.25, 0.2858], ["Cl", "4c", 0.4686, 0.25, 0.0091], ["Cl", "8d", 0.191, 0.564, 0.051]], "relaxed_in": "r²SCAN+rVV10", "starting_structure": "a measured one from the Crystallography Open Database"}, "ground_state": {"method": "r²SCAN+rVV10", "program": "dft", "energy_above_hull_meV_per_atom": 9, "magnetic_order": "none"}, "notes_on_the_results": {"notes": ["By Löwdin's projections, Cu1's d orbitals hold 9.86 electrons, and dxy + dx²−y² − (dxz + dyz)/2 − dz² is +0.04, with z along the axis of Vzz; Cu2's d orbitals hold 9.84 electrons, and dxy + dx²−y² − (dxz + dyz)/2 − dz² is −0.01, with z along the axis of Vzz. These counts move charge from anions to cations, so they compare only between sites with like neighbours, and to about 0.03 electron. A positive imbalance makes Vzz more positive, but uneven p orbitals, which aren't counted, often outweigh it.", "The remaining notes are on the crystal's structure and ground state.", "The crystal's relaxation moved far from the starting structure."]}, "run_times": {"this_property": ["r²SCAN+rVV10 single point with electric field gradients (40 atoms, 36 k-points): 43 s on 16 vCPUs (AMD EPYC).", "r²SCAN+rVV10 single point (40 atoms, 36 k-points): 37 s on 16 vCPUs (AMD EPYC).", "Together these used 21 vCPU-minutes."]}}